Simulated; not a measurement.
{"formula": "Fr2LiGa3F12", "space_group": "R-3m", "property": "band gap", "method": {"name": "HSE06, without phonons or spin–orbit coupling, but for the values that name the coupling", "program": "dft"}, "notes": ["HSE06's band edges were sought on its k-mesh, at points where the ground state's bands lie at or near their edges, and where its own levels pointed to a narrower gap. So a place that symmetry doesn't fix is usually taken from those bands, and is only rough.", "The change that spin–orbit coupling makes to the gap is from HSE06 made self-consistent with it.", "Coordinates of k are in the reciprocal axes of the conventional cell.", "The remaining notes are on the crystal's structure and ground state.", "Nearly all the compounds of Fr from which the hull is built are copies of like elements' compounds, so a missing competing phase is likelier than usual."], "values": {"band_gap_eV": 7.89, "gap_type": "indirect", "valence_top_at": "near k = (0.28, 0, 1.28)", "conduction_bottom_at": "Γ", "least_direct_gap_eV": 8.0, "least_direct_gap_at": "Γ", "band_gap_with_spin_orbit_eV": 7.72, "gap_type_with_spin_orbit": "direct, or nearly so", "least_direct_gap_with_spin_orbit_eV": 7.72}, "structure": {"cell": {"a": 7.274, "c": 17.676}, "sites": [["Fr", "6c", 0, 0, 0.371], ["Li", "3a", 0, 0, 0], ["Ga", "9d", 0.5, 0, 0.5], ["F", "18h", 0.1273, 0.8727, 0.1868], ["F", "18h", 0.1332, 0.8668, 0.9337]], "relaxed_in": "r²SCAN", "starting_structure": "a guess, made by putting other elements into another crystal's structure, with its cell estimated from like compounds, by learned potentials and a fit to DFT's volumes"}, "ground_state": {"method": "r²SCAN", "program": "dft", "energy_above_hull_meV_per_atom": 0, "band_gap_eV": 6.48, "band_gap_with_spin_orbit_eV": 6.47, "magnetic_order": "none"}, "notes_on_the_results": {"on_the_method": {"known_error": "In our tests on 19 halides to which it gave over 6 eV, HSE06 was 2 eV narrower than the measured gap on average."}}, "run_times": {"this_property": ["HSE06 single point with band energies (18 atoms, 3×3×3 k-mesh, bands at 4 k-points): 28 s on 32 vCPUs (Intel Xeon).", "HSE06 single point with band energies (18 atoms, 16 k-points, bands at 2 k-points): 14 s on 16 vCPUs (AMD EPYC).", "HSE06+SOC single point with band energies (18 atoms, 16 k-points, bands at 2 k-points): 6.1 min on 32 vCPUs (Intel Xeon).", "Together these used 3.6 vCPU-hours."]}}